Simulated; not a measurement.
{"formula": "K3YF6", "space_group": "P2_1/c", "property": "the electronic and static permittivities, Born charges and optical vibrations at Γ", "method": {"name": "the dielectric response, starting from the crystal as relaxed in HSE06", "program": "our DFT code", "run_in": "HSE06", "as_run": ["Our DFT code calculated the response to a field and the vibrations at Γ by perturbation theory in HSE06, for the relaxed crystal. The force constants come from a coarser k-mesh than usual, and are corrected by the change that r²SCAN shows between the two."], "by_quantity": ["birefringence: HSE06, of the electrons alone, at long wavelengths; in size", "refractive index: HSE06, of the electrons alone, at long wavelengths"], "in_general": "Perturbation theory gives the electronic permittivity and, except in most magnets, the Born charges. Where it can't take the ground state's functional, another stands in. Harmonic vibrations give the ions' part. Against measurements, r²SCAN's electronic permittivity was typically 5% off (HSE06's 2%), at worst 31% high or 66% low, and the top frequency 3%. Across 120 crystals, r²SCAN's static permittivity was typically 4% off below 20, and 21% above. Our DFT code gives the electrons' response and force constants. A repeat uses VASP. Our own scripts take slopes where runs give only forces or Berry phases, impose symmetry and sum rules, find the modes, and apply Gonze and Lee's formulas."}, "notes": ["Our DFT code calculated the response to a field and the vibrations at Γ by perturbation theory in HSE06, for the relaxed crystal. The force constants come from a coarser k-mesh than usual, and are corrected by the change that r²SCAN shows between the two."], "caution": "Some of these results are doubtful; see the notes after them.", "values": {"electronic_permittivity": 1.87, "static_permittivity": null, "refractive_index": 1.368, "birefringence": 0.007, "lowest_optical_vibration_at_Γ_in_cm⁻¹": 37, "highest_vibration_at_Γ_without_the_longitudinal_shift_in_cm⁻¹": 460, "highest_vibration_at_Γ_with_the_longitudinal_shift_in_cm⁻¹": 463}, "structure": {"cell": {"a": 6.35, "b": 6.591, "c": 11.002, "beta": 124.34}, "sites": [["K", "2a", 0, 0, 0], ["K", "4e", 0.2247, 0.0511, 0.7427], ["Y", "2d", 0.5, 0, 0.5], ["F", "4e", 0.1738, 0.1784, 0.4503], ["F", "4e", 0.2529, 0.7339, 0.4236], ["F", "4e", 0.3962, 0.0632, 0.2785]], "relaxed_in": "HSE06", "starting_structure": "a calculated one from the Materials Project"}, "notes_on_the_results": {"notes": ["Electronic permittivity ε∞, with the ions held: 1.87 along b, and from 1.86 to 1.88 in the plane of a and c, with a mean of 1.87. Well below the gap and above the vibrations, the mean gives a refractive index of 1.368, and the birefringence is 0.007.", "Born charges in e, as means over directions: K1 +1.18, K2 +1.15, Y +3.34, F1 −1.14 (principal values −1.61, −0.92 and −0.89), F2 −1.14 (principal values −1.64, −0.91 and −0.86), F3 −1.13 (principal values −1.59, −0.97 and −0.84).", "The static permittivity is too unsure to count as a result. It rests on a polar vibration so soft, at 37 cm⁻¹, that a small error in the forces would change it by more than a fifth. As calculated, the static permittivity would be 7.63 along b, and from 6.77 to 20.4 in the plane of a and c, with a mean of 11.6. The polar vibrations' mean frequency, weighted by what each adds and taken over inverse squares, is only roughly 48 cm⁻¹.", "Optical vibrations at Γ, without the longitudinal shift, run from 37 to 460 cm⁻¹, and number 57. The lowest one's kinetic energy is 59% F, 24% K and 17% Y, and the highest one's 100% F. With the field that a long polar wave brings, the highest frequency in any direction is 463 cm⁻¹, and that vibration's kinetic energy is 70% F and 27% Y."], "on_the_method": {"caveats": ["The static permittivity is too unsure to count as a result. It rests on a polar vibration so soft, at 37 cm⁻¹, that a small error in the forces would change it by more than a fifth."]}}, "run_times": {"this_calculation": ["Our DFT code, HSE06 DFPT Γ-point phonons with their ground state (20 atoms, 12 k-points): 5.1 min on 16 vCPUs (AMD EPYC).", "Our DFT code, r²SCAN DFPT Γ-point phonons with their ground state, 2 runs (20 atoms): 16 s (12 k-points) and 27 s (24 k-points) on 16 vCPUs (AMD EPYC).", "Our DFT code, HSE06 single point (20 atoms, 8 k-points): 15 s on 16 vCPUs (Intel Xeon).", "Our DFT code, HSE06 DFPT permittivity and Born charges with their ground state (20 atoms, 8 k-points): 3.6 min on 16 vCPUs (AMD EPYC).", "Together these used 2.6 vCPU-hours."]}}